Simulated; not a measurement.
{"material": "amorphous Ta₀.₆Mg₀.₄O₁.₉ on Si", "family": "amorphous insulators on silicon, germanium and other cubic channels", "design": {"channel": "Si", "host": "Ta", "guest": "Mg", "share": 0.4, "nitrogen": 0}, "what": "one periodic stack of amorphous Ta₀.₆Mg₀.₄O₁.₉ and Si(001), with two interfaces", "formula": "Mg16Ta24O92Si88", "method": "A stack is periodic, with two abrupt interfaces on Si(001), and has no native oxide, interlayer, hydrogen or fixed charge. The insulator has just enough extra anions to take the electrons of the faces' cut bonds. The insulator was melted and quenched between the faces by the learned potential PET-MAD, with every mass set to 25 u, under restraints that keep the channel whole, its back bonds free of anions, the anions apart and the film unpolarised. Then r²SCAN relaxed it for up to about eight steps at one k-point, with the channel's inner planes held, and lined up the two sides by the potentials at their atoms. The insulator's edges are medians over 6 cells of the glass alone, which PET-MAD quenched and r²SCAN relaxed. They are from PBE0 with 1/ε∞ of exact exchange, in one snapshot of PET-MAD's zero-point and 300 K vibrations. The channel's edges are HSE06's at r²SCAN's lattice, with the valence edge raised as spin–orbit coupling raises r²SCAN's. The code is our DFT code, but for the channel's lattice and spin–orbit shift and the glass's ε∞, which are VASP's.", "check_against_measurements": {"summary": "This method failed its check, against internal photoemission from one group on 12 channels and photoemission from seven groups on silicon. Between channels, a change in the insulator's conduction edge over the channel's valence edge was 0.68 eV off (root mean square), where 0.5 was allowed and predicting no change gives 0.70. A change of insulator was 0.69 eV off for electrons, against 0.64, and 0.87 for holes, against 0.92. Without silica, both were about twice as far off as predicting no change. Against internal photoemission, the conduction edges of insulators other than silica lay 0.5 eV too low on silicon, on average, and 0.5 eV too high on germanium. Barriers for holes were 0.7 eV too high on average, and Al₂O₃'s and HfO₂'s on silicon 0.9 to 2.3 eV too high. Nine of the alloy channels weren't compared, SiGe among them. The channel's gap, which the barrier for electrons subtracts, is unchecked, as are the density, the permittivity and the bonds.", "properties": {}}, "caveats": ["The potential feels no long-range field, and it sets where the ions near the interface end up, and so the interface's dipole. Melting eight pairs again in r²SCAN moved their mean barriers by up to 0.7 eV, and the standard errors leave that out.", "A stack has a gap if r²SCAN gives it over 0.3 eV at its one k-point. The others are averaged in, and the mean is unsound if they are the majority.", "By our own rule, a cell is partly crystallised if its cations' strongest Bragg peak is over half a perfect crystal's. Glassy ones have 0.15 to 0.4 of it, and some lie between.", "The hybrid's gaps of these glasses can miss those of real films by about 2 eV either way. Silica's is 9.9 eV against a measured 8.9 (Afanas'ev and Stesmans, 2000)."], "against_photoemission": "This very pair wasn't compared. In the check's Ta₂O₅ on Si, the barrier for holes is 0.53 eV above one group's measured value. This design may miss by another amount.", "this_stack": {"electron_barrier_ev": 1.416, "hole_barrier_ev": 3.742, "r2scan_gap_at_one_k_point_ev": 1.094}, "mean_of_all_stacks": {"electron_barrier_ev": 1.12, "hole_barrier_ev": 4.038, "percent_with_a_gap": 90.0}, "partly_crystallised": false, "strongest_bragg_peak_of_the_cations": 0.229, "mean_atom_of_the_channel_faces": {"bonds_to_insulator_anions": 2.062, "bonds_to_insulator_cations": 0.062, "bonds_along_the_face": 0.0, "share_with_under_four_bonds": 0.0}, "largest_force_left_ev_angstrom": 0.098, "quench_ps": 14.1, "structure_from_learned_potential": {"lattice_angstrom": [[10.88, 0.0, 0.0], [0.0, 10.88, 0.0], [0.0, 0.0, 31.406]], "sites_fractional": [["Si", 0.9967, 0.957, 0.4485], ["Si", 0.2589, 0.285, 0.4298], ["Si", 0.0207, 0.5152, 0.4278], ["Si", 0.2279, 0.7197, 0.4335], ["Si", 0.5256, 0.0274, 0.4327], ["Si", 0.7416, 0.2188, 0.43], ["Si", 0.4805, 0.4824, 0.4392], ["Si", 0.7681, 0.7769, 0.4342], ["Si", 0.1251, 0.3805, 0.3828], ["Si", 0.3728, 0.1308, 0.3926], ["Si", 0.1233, 0.8755, 0.393], ["Si", 0.3797, 0.6222, 0.3923], ["Si", 0.6265, 0.375, 0.3946], ["Si", 0.8802, 0.1087, 0.3875], ["Si", 0.6271, 0.8805, 0.3899], ["Si", 0.8718, 0.63, 0.3912], ["Si", 0.9959, 0.245, 0.3458], ["Si", 0.2493, 0.0014, 0.3489], ["Si", 0.0005, 0.7512, 0.3473], ["Si", 0.2565, 0.5058, 0.3446], ["Si", 0.5009, 0.2533, 0.3481], ["Si", 0.7494, 0.9996, 0.3444], ["Si", 0.5009, 0.751, 0.3483], ["Si", 0.7478, 0.5004, 0.3487], ["Si", 0.125, 0.125, 0.3031], ["Si", 0.375, 0.375, 0.3031], ["Si", 0.125, 0.625, 0.3031], ["Si", 0.375, 0.875, 0.3031], ["Si", 0.625, 0.125, 0.3031], ["Si", 0.875, 0.375, 0.3031], ["Si", 0.625, 0.625, 0.3031], ["Si", 0.875, 0.875, 0.3031], ["Si", 0.0, 0.0, 0.2598], ["Si", 0.25, 0.25, 0.2598], ["Si", 0.0, 0.5, 0.2598], ["Si", 0.25, 0.75, 0.2598], ["Si", 0.5, 0.0, 0.2598], ["Si", 0.75, 0.25, 0.2598], ["Si", 0.5, 0.5, 0.2598], ["Si", 0.75, 0.75, 0.2598], ["Si", 0.125, 0.375, 0.2165], ["Si", 0.375, 0.125, 0.2165], ["Si", 0.125, 0.875, 0.2165], ["Si", 0.375, 0.625, 0.2165], ["Si", 0.625, 0.375, 0.2165], ["Si", 0.875, 0.125, 0.2165], ["Si", 0.625, 0.875, 0.2165], ["Si", 0.875, 0.625, 0.2165], ["Si", 0.0, 0.25, 0.1732], ["Si", 0.25, 0.0, 0.1732], ["Si", 0.0, 0.75, 0.1732], ["Si", 0.25, 0.5, 0.1732], ["Si", 0.5, 0.25, 0.1732], ["Si", 0.75, 0.0, 0.1732], ["Si", 0.5, 0.75, 0.1732], ["Si", 0.75, 0.5, 0.1732], ["Si", 0.125, 0.125, 0.1299], ["Si", 0.375, 0.375, 0.1299], ["Si", 0.125, 0.625, 0.1299], ["Si", 0.375, 0.875, 0.1299], ["Si", 0.625, 0.125, 0.1299], ["Si", 0.875, 0.375, 0.1299], ["Si", 0.625, 0.625, 0.1299], ["Si", 0.875, 0.875, 0.1299], ["Si", 0.9948, 0.0049, 0.0839], ["Si", 0.2484, 0.2521, 0.0856], ["Si", 0.0068, 0.4958, 0.0873], ["Si", 0.2441, 0.7556, 0.0865], ["Si", 0.5075, 0.9937, 0.0883], ["Si", 0.7469, 0.2546, 0.0856], ["Si", 0.4982, 0.5016, 0.0856], ["Si", 0.7484, 0.7535, 0.0855], ["Si", 0.1273, 0.3764, 0.039], ["Si", 0.3814, 0.1201, 0.0491], ["Si", 0.1227, 0.8815, 0.0403], ["Si", 0.3723, 0.6312, 0.0443], ["Si", 0.6255, 0.3837, 0.0407], ["Si", 0.8711, 0.1362, 0.0396], ["Si", 0.6279, 0.8785, 0.0392], ["Si", 0.8822, 0.6262, 0.0476], ["Si", 0.9706, 0.2873, 0.995], ["Si", 0.2769, 0.9914, 0.0022], ["Si", 0.0193, 0.7239, 0.0013], ["Si", 0.2364, 0.5288, 0.9981], ["Si", 0.5167, 0.2261, 0.0051], ["Si", 0.7267, 0.0305, 0.9951], ["Si", 0.4717, 0.7749, 0.0002], ["Si", 0.7725, 0.5025, 0.0012], ["O", 0.1213, 0.617, 0.4434], ["O", 0.8906, 0.6803, 0.6266], ["O", 0.3624, 0.8918, 0.6416], ["Ta", 0.8793, 0.7897, 0.5843], ["O", 0.9716, 0.0859, 0.795], ["O", 0.4925, 0.7557, 0.5449], ["O", 0.6048, 0.7124, 0.6307], ["O", 0.1112, 0.229, 0.7259], ["Ta", 0.1119, 0.3423, 0.8566], ["O", 0.2218, 0.3541, 0.6406], ["O", 0.7057, 0.1147, 0.7834], ["O", 0.0197, 0.7603, 0.5503], ["Mg", 0.7181, 0.997, 0.8854], ["O", 0.9877, 0.3348, 0.8122], ["Ta", 0.2158, 0.7995, 0.637], ["O", 0.9998, 0.0986, 0.467], ["O", 0.3075, 0.1101, 0.6817], ["O", 0.4955, 0.7234, 0.9523], ["O", 0.8615, 0.2658, 0.7425], ["O", 0.9147, 0.7827, 0.7912], ["O", 0.8877, 0.5327, 0.7782], ["O", 0.0164, 0.4535, 0.8877], ["O", 0.3987, 0.1949, 0.5311], ["O", 0.2667, 0.9556, 0.5469], ["O", 0.1082, 0.1657, 0.861], ["Ta", 0.5368, 0.709, 0.7544], ["O", 0.7135, 0.5676, 0.8682], ["Ta", 0.4217, 0.0306, 0.5333], ["O", 0.618, 0.1311, 0.9851], ["O", 0.4751, 0.6585, 0.8735], ["O", 0.0067, 0.6746, 0.7109], ["Mg", 0.6023, 0.4435, 0.8353], ["O", 0.4818, 0.0453, 0.7409], ["O", 0.6554, 0.8041, 0.8898], ["O", 0.0822, 0.9002, 0.4882], ["O", 0.0021, 0.4408, 0.6108], ["O", 0.2318, 0.8085, 0.7005], ["O", 0.7333, 0.5954, 0.9619], ["Ta", 0.099, 0.3204, 0.5934], ["Mg", 0.7872, 0.7502, 0.8438], ["O", 0.8507, 0.1799, 0.6536], ["Mg", 0.3344, 0.7256, 0.9094], ["O", 0.7471, 0.7557, 0.5503], ["O", 0.7065, 0.6977, 0.7299], ["Mg", 0.8732, 0.4822, 0.8429], ["O", 0.2997, 0.5163, 0.95], ["O", 0.022, 0.2365, 0.9522], ["O", 0.5804, 0.9943, 0.8415], ["Ta", 0.6095, 0.6556, 0.5236], ["O", 0.5383, 0.4872, 0.9319], ["Mg", 0.314, 0.3402, 0.5141], ["O", 0.5174, 0.2849, 0.7884], ["O", 0.5588, 0.5294, 0.7795], ["Ta", 0.3554, 0.9523, 0.7094], ["O", 0.3635, 0.8762, 0.8717], ["Mg", 0.9941, 0.565, 0.6572], ["O", 0.6428, 0.308, 0.7149], ["O", 0.6371, 0.7543, 0.8047], ["Ta", 0.7974, 0.3208, 0.6839], ["Ta", 0.1763, 0.8162, 0.5286], ["O", 0.5169, 0.5387, 0.4856], ["O", 0.8194, 0.2623, 0.4726], ["Ta", 0.5935, 0.5458, 0.6266], ["O", 0.269, 0.7462, 0.4841], ["Ta", 0.5322, 0.1082, 0.7925], ["O", 0.1791, 0.265, 0.4746], ["Ta", 0.2029, 0.6297, 0.7251], ["O", 0.6299, 0.1286, 0.4467], ["Mg", 0.5104, 0.8383, 0.6036], ["O", 0.643, 0.5381, 0.5658], ["O", 0.8697, 0.897, 0.8688], ["Ta", 0.5236, 0.4146, 0.7347], ["Mg", 0.076, 0.0581, 0.7466], ["O", 0.2427, 0.7214, 0.5819], ["Mg", 0.3647, 0.2907, 0.8243], ["O", 0.1604, 0.4663, 0.7213], ["O", 0.9904, 0.4328, 0.4702], ["O", 0.2558, 0.0723, 0.9621], ["O", 0.549, 0.5268, 0.6919], ["O", 0.9151, 0.4408, 0.6933], ["Ta", 0.3953, 0.3842, 0.9218], ["O", 0.369, 0.6198, 0.7388], ["O", 0.9421, 0.6578, 0.859], ["Ta", 0.9652, 0.0467, 0.6434], ["O", 0.1832, 0.6256, 0.6555], ["O", 0.1211, 0.6197, 0.9825], ["Mg", 0.0356, 0.6135, 0.9163], ["O", 0.045, 0.9987, 0.9112], ["O", 0.0866, 0.901, 0.6248], ["O", 0.3703, 0.3382, 0.7234], ["O", 0.2441, 0.3122, 0.9023], ["O", 0.44, 0.272, 0.963], ["O", 0.2162, 0.4072, 0.5598], ["Ta", 0.243, 0.2683, 0.6923], ["Mg", 0.2665, 0.5322, 0.6058], ["Ta", 0.991, 0.2624, 0.4863], ["O", 0.1714, 0.6932, 0.8802], ["O", 0.6907, 0.709, 0.4711], ["O", 0.2293, 0.4009, 0.8204], ["O", 0.8705, 0.3988, 0.9841], ["Mg", 0.2874, 0.9531, 0.8173], ["O", 0.4669, 0.3648, 0.8677], ["Mg", 0.1464, 0.1445, 0.9252], ["O", 0.1114, 0.9055, 0.8294], ["Ta", 0.8718, 0.6749, 0.7482], ["O", 0.4242, 0.8114, 0.7935], ["O", 0.7138, 0.4138, 0.6424], ["Ta", 0.8361, 0.2165, 0.8009], ["Ta", 0.6214, 0.63, 0.9156], ["O", 0.4355, 0.5101, 0.6138], ["O", 0.8566, 0.9504, 0.6079], ["O", 0.7698, 0.9856, 0.9482], ["O", 0.3666, 0.3803, 0.4526], ["Ta", 0.0769, 0.7351, 0.8318], ["O", 0.9604, 0.7461, 0.9543], ["O", 0.839, 0.1306, 0.8603], ["Ta", 0.5124, 0.8216, 0.8481], ["O", 0.7518, 0.349, 0.8262], ["O", 0.2445, 0.9829, 0.7538], ["O", 0.8685, 0.8774, 0.4529], ["Mg", 0.0069, 0.3864, 0.7485], ["O", 0.4858, 0.8263, 0.7135], ["O", 0.0836, 0.1621, 0.6232], ["Mg", 0.9157, 0.8981, 0.9314], ["O", 0.3609, 0.8713, 0.9884], ["O", 0.3732, 0.1128, 0.8195], ["O", 0.9884, 0.9978, 0.6972], ["O", 0.4728, 0.9765, 0.4786], ["O", 0.5283, 0.9982, 0.5756], ["O", 0.0052, 0.2539, 0.5445], ["Ta", 0.9853, 0.0294, 0.8553], ["O", 0.1491, 0.6657, 0.7835]]}, "structure_after_r2scan": {"lattice_angstrom": [[10.88, 0.0, 0.0], [0.0, 10.88, 0.0], [0.0, 0.0, 31.406]], "sites_fractional": [["Si", 0.993, 0.9595, 0.4432], ["Si", 0.2606, 0.2828, 0.4287], ["Si", 0.023, 0.5116, 0.427], ["Si", 0.2306, 0.7131, 0.4323], ["Si", 0.5262, 0.0252, 0.4323], ["Si", 0.7427, 0.2134, 0.4293], ["Si", 0.4837, 0.4767, 0.4382], ["Si", 0.7692, 0.7742, 0.4338], ["Si", 0.126, 0.3777, 0.382], ["Si", 0.3737, 0.128, 0.3924], ["Si", 0.1287, 0.8702, 0.3931], ["Si", 0.3831, 0.6175, 0.3919], ["Si", 0.6299, 0.371, 0.3944], ["Si", 0.8831, 0.1004, 0.3885], ["Si", 0.6272, 0.8776, 0.39], ["Si", 0.8729, 0.6269, 0.3914], ["Si", 0.994, 0.2419, 0.3459], ["Si", 0.2494, 0.9998, 0.3485], ["Si", 0.0009, 0.7501, 0.3474], ["Si", 0.2565, 0.5049, 0.3441], ["Si", 0.5007, 0.2524, 0.3479], ["Si", 0.7482, 0.9985, 0.3443], ["Si", 0.5009, 0.7499, 0.3478], ["Si", 0.7481, 0.4999, 0.3482], ["Si", 0.125, 0.125, 0.3031], ["Si", 0.375, 0.375, 0.3031], ["Si", 0.125, 0.625, 0.3031], ["Si", 0.375, 0.875, 0.3031], ["Si", 0.625, 0.125, 0.3031], ["Si", 0.875, 0.375, 0.3031], ["Si", 0.625, 0.625, 0.3031], ["Si", 0.875, 0.875, 0.3031], ["Si", 0.0, 0.0, 0.2598], ["Si", 0.25, 0.25, 0.2598], ["Si", 0.0, 0.5, 0.2598], ["Si", 0.25, 0.75, 0.2598], ["Si", 0.5, 0.0, 0.2598], ["Si", 0.75, 0.25, 0.2598], ["Si", 0.5, 0.5, 0.2598], ["Si", 0.75, 0.75, 0.2598], ["Si", 0.125, 0.375, 0.2165], ["Si", 0.375, 0.125, 0.2165], ["Si", 0.125, 0.875, 0.2165], ["Si", 0.375, 0.625, 0.2165], ["Si", 0.625, 0.375, 0.2165], ["Si", 0.875, 0.125, 0.2165], ["Si", 0.625, 0.875, 0.2165], ["Si", 0.875, 0.625, 0.2165], ["Si", 0.0, 0.25, 0.1732], ["Si", 0.25, 0.0, 0.1732], ["Si", 0.0, 0.75, 0.1732], ["Si", 0.25, 0.5, 0.1732], ["Si", 0.5, 0.25, 0.1732], ["Si", 0.75, 0.0, 0.1732], ["Si", 0.5, 0.75, 0.1732], ["Si", 0.75, 0.5, 0.1732], ["Si", 0.125, 0.125, 0.1299], ["Si", 0.375, 0.375, 0.1299], ["Si", 0.125, 0.625, 0.1299], ["Si", 0.375, 0.875, 0.1299], ["Si", 0.625, 0.125, 0.1299], ["Si", 0.875, 0.375, 0.1299], ["Si", 0.625, 0.625, 0.1299], ["Si", 0.875, 0.875, 0.1299], ["Si", 0.9954, 0.0034, 0.084], ["Si", 0.2488, 0.2505, 0.0862], ["Si", 0.0066, 0.4952, 0.0876], ["Si", 0.2451, 0.7537, 0.0864], ["Si", 0.5067, 0.9935, 0.0883], ["Si", 0.7485, 0.2517, 0.0854], ["Si", 0.4995, 0.4998, 0.0861], ["Si", 0.7488, 0.7524, 0.086], ["Si", 0.1251, 0.372, 0.04], ["Si", 0.3779, 0.1171, 0.0489], ["Si", 0.1213, 0.8783, 0.0402], ["Si", 0.3726, 0.6265, 0.0445], ["Si", 0.6244, 0.3802, 0.0409], ["Si", 0.8715, 0.1314, 0.0388], ["Si", 0.6263, 0.8746, 0.0396], ["Si", 0.8799, 0.6235, 0.0477], ["Si", 0.9713, 0.283, 0.9953], ["Si", 0.2758, 0.9862, 0.0018], ["Si", 0.0186, 0.7184, 0.0018], ["Si", 0.2341, 0.5221, 0.0002], ["Si", 0.5166, 0.2209, 0.0062], ["Si", 0.7243, 0.0247, 0.9958], ["Si", 0.4704, 0.7702, 0.0009], ["Si", 0.773, 0.4962, 0.0019], ["O", 0.1225, 0.6131, 0.4436], ["O", 0.8903, 0.6705, 0.627], ["O", 0.3578, 0.883, 0.6418], ["Ta", 0.8838, 0.7802, 0.5847], ["O", 0.9669, 0.0761, 0.795], ["O", 0.4959, 0.7499, 0.5439], ["O", 0.6012, 0.7087, 0.6318], ["O", 0.1102, 0.2186, 0.7275], ["Ta", 0.1098, 0.3327, 0.8566], ["O", 0.2175, 0.339, 0.6405], ["O", 0.6995, 0.1102, 0.7821], ["O", 0.0216, 0.7497, 0.5495], ["Mg", 0.7119, 0.9835, 0.8852], ["O", 0.9834, 0.3256, 0.8123], ["Ta", 0.2127, 0.7879, 0.6356], ["O", 0.0065, 0.0941, 0.4679], ["O", 0.3012, 0.0974, 0.6825], ["O", 0.4961, 0.7202, 0.9524], ["O", 0.8592, 0.2568, 0.7423], ["O", 0.9156, 0.7737, 0.7913], ["O", 0.8815, 0.5252, 0.7787], ["O", 0.0161, 0.4449, 0.8878], ["O", 0.3941, 0.1899, 0.5313], ["O", 0.2644, 0.9482, 0.5456], ["O", 0.1024, 0.1561, 0.8607], ["Ta", 0.5393, 0.6927, 0.7509], ["O", 0.7106, 0.557, 0.8691], ["Ta", 0.4186, 0.0261, 0.5326], ["O", 0.6176, 0.1271, 0.9857], ["O", 0.4716, 0.6503, 0.8737], ["O", 0.0077, 0.6635, 0.7112], ["Mg", 0.5998, 0.4348, 0.8364], ["O", 0.4763, 0.033, 0.7409], ["O", 0.6529, 0.7935, 0.8877], ["O", 0.0808, 0.8936, 0.4856], ["O", 0.0006, 0.4301, 0.611], ["O", 0.2297, 0.7952, 0.7001], ["O", 0.7305, 0.5872, 0.9621], ["Ta", 0.0975, 0.3114, 0.5924], ["Mg", 0.7854, 0.7386, 0.8433], ["O", 0.8478, 0.1731, 0.6535], ["Mg", 0.3332, 0.7266, 0.9084], ["O", 0.7516, 0.7407, 0.5516], ["O", 0.7106, 0.6949, 0.7281], ["Mg", 0.8703, 0.4715, 0.8432], ["O", 0.2939, 0.4994, 0.9521], ["O", 0.0243, 0.2351, 0.952], ["O", 0.5774, 0.9815, 0.8391], ["Ta", 0.6115, 0.6485, 0.5234], ["O", 0.5326, 0.4816, 0.9327], ["Mg", 0.3126, 0.3356, 0.5132], ["O", 0.5099, 0.277, 0.7883], ["O", 0.5531, 0.5193, 0.7817], ["Ta", 0.3505, 0.9385, 0.7092], ["O", 0.362, 0.8671, 0.8684], ["Mg", 0.9935, 0.5544, 0.6571], ["O", 0.6408, 0.3032, 0.7155], ["O", 0.6379, 0.7402, 0.8027], ["Ta", 0.796, 0.3134, 0.6845], ["Ta", 0.1728, 0.8122, 0.5251], ["O", 0.5213, 0.5316, 0.4849], ["O", 0.8206, 0.2566, 0.472], ["Ta", 0.5916, 0.5422, 0.6283], ["O", 0.2731, 0.7408, 0.483], ["Ta", 0.5266, 0.0982, 0.792], ["O", 0.1803, 0.2631, 0.4735], ["Ta", 0.1999, 0.618, 0.7249], ["O", 0.6308, 0.1252, 0.447], ["Mg", 0.5072, 0.8328, 0.6028], ["O", 0.6337, 0.5317, 0.5676], ["O", 0.867, 0.8857, 0.8694], ["Ta", 0.5206, 0.4063, 0.7363], ["Mg", 0.072, 0.0475, 0.7464], ["O", 0.2451, 0.7117, 0.5818], ["Mg", 0.362, 0.2815, 0.8271], ["O", 0.158, 0.454, 0.7206], ["O", 0.991, 0.4287, 0.4691], ["O", 0.2558, 0.0615, 0.9601], ["O", 0.5558, 0.5341, 0.698], ["O", 0.9143, 0.4323, 0.694], ["Ta", 0.3933, 0.3748, 0.923], ["O", 0.3656, 0.6051, 0.7375], ["O", 0.9405, 0.6472, 0.859], ["Ta", 0.9605, 0.038, 0.6423], ["O", 0.1806, 0.6145, 0.655], ["O", 0.1219, 0.6154, 0.9838], ["Mg", 0.0343, 0.6043, 0.917], ["O", 0.0373, 0.9943, 0.9119], ["O", 0.08, 0.8873, 0.6241], ["O", 0.3723, 0.3297, 0.7195], ["O", 0.2456, 0.2994, 0.9001], ["O", 0.4385, 0.2628, 0.9636], ["O", 0.2168, 0.4002, 0.5603], ["Ta", 0.2393, 0.2574, 0.6924], ["Mg", 0.2664, 0.525, 0.6055], ["Ta", 0.9914, 0.2581, 0.4856], ["O", 0.1698, 0.6849, 0.881], ["O", 0.6932, 0.7081, 0.4719], ["O", 0.2252, 0.3903, 0.8196], ["O", 0.8718, 0.3951, 0.9841], ["Mg", 0.2818, 0.946, 0.8173], ["O", 0.4677, 0.3552, 0.869], ["Mg", 0.1439, 0.1373, 0.925], ["O", 0.1074, 0.8955, 0.8306], ["Ta", 0.8722, 0.6668, 0.7481], ["O", 0.424, 0.7911, 0.7912], ["O", 0.7107, 0.4123, 0.6446], ["Ta", 0.8321, 0.2067, 0.8008], ["Ta", 0.6187, 0.6228, 0.9164], ["O", 0.4324, 0.5009, 0.6208], ["O", 0.8526, 0.9417, 0.6071], ["O", 0.7634, 0.9768, 0.9485], ["O", 0.3687, 0.3768, 0.452], ["Ta", 0.075, 0.7246, 0.8321], ["O", 0.9595, 0.7383, 0.9544], ["O", 0.8319, 0.119, 0.8595], ["Ta", 0.5103, 0.8065, 0.8449], ["O", 0.748, 0.3389, 0.826], ["O", 0.2399, 0.9684, 0.7541], ["O", 0.8686, 0.8748, 0.4526], ["Mg", 0.0057, 0.3742, 0.7485], ["O", 0.4827, 0.8147, 0.7125], ["O", 0.0799, 0.149, 0.6209], ["Mg", 0.9107, 0.8904, 0.9327], ["O", 0.3599, 0.8657, 0.9885], ["O", 0.369, 0.1041, 0.8196], ["O", 0.986, 0.9904, 0.6962], ["O", 0.4722, 0.9736, 0.478], ["O", 0.5224, 0.9923, 0.5754], ["O", 0.0018, 0.2502, 0.544], ["Ta", 0.98, 0.0194, 0.8557], ["O", 0.1488, 0.6554, 0.7838]]}, "definitions": "The barrier for holes is the channel's valence edge less the insulator's, and that for electrons is the insulator's conduction edge less the channel's. By our own rule, the glass's valence edge passes over one filled level for every 20 anions, which in oxides usually puts it 0.2 to 0.7 eV under the highest, and with nitrogen can put it further. Its conduction edge passes over up to as many empty levels that are spread over fewer than ten atoms.", "run_times": ["r²SCAN and HSE06 on the channel's crystal in our DFT code (8 atoms): 26 s on 16 vCPUs (Intel Xeon).", "melt, quench and vibrations of the glass with PET-MAD, 6 runs (107 atoms): 2,184 to 2,443 s each on 4 vCPUs (AMD EPYC).", "r²SCAN relaxation of the glass in our DFT code, 6 runs (107 atoms): 145 to 549 s each on 16 vCPUs (AMD EPYC, Intel Xeon).", "levels of the glass in our DFT code, once with HSE06 and twice with dielectric-dependent PBE0, 6 runs (107 atoms): 219 to 254 s each on 16 vCPUs (AMD EPYC).", "melt and quench of the insulator on the channel with PET-MAD, 10 runs (220 atoms): 977 to 1,294 s each on 16 vCPUs (AMD EPYC).", "r²SCAN relaxation of the stack in our DFT code, 10 runs (220 atoms): 113 to 414 s each on 16 vCPUs (AMD EPYC, Intel Xeon)."]}